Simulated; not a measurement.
{"formula": "YBiTe3", "space_group": "P2_1/m", "property": "orbital make-up of the electronic states", "method": {"name": "r²SCAN+rVV10, with Löwdin's projections of the states", "program": "our DFT code", "known_error": "In our tests on 61 crystals, our DFT code and VASP agreed within 0.05 eV on a centre and 1 point on a share nine times in ten, but another choice of orbitals often changes a share by 10 to 60% of itself, and typically moves a centre by 0.1 eV, or by 0.3 for an early metal's d and 0.7 for a metal's p."}, "notes": ["Our DFT code projects the states on free atoms' orbitals, made orthogonal by Löwdin's method, and our own script averages over energy, so counts and shares are approximate.", "A shell's centre is the mean energy of the middle 80% of its filled states, over all its element's atoms, and its marks are the means around their 10% and 90% points. Its count includes its share of the bonds, so a formally empty shell has one too.", "Energies are from the valence-band top, and states are counted down to −17 eV. A shell may have gaps between its marks, so its centre is a mean and needn't be a level. Weight in a distant band can pull a mark far out, and the centre too.", "The shares of the highest filled and the lowest empty state are means over any states that are degenerate with them. Those within 0.3 eV can differ, since a flatter band nearby can outweigh that state.", "The rest of the states lies in shells that aren't named, such as most elements' outer s, or in no orbital, as between the atoms. Most metals' empty p shells aren't projected on, so their neighbours' counts and shares take in part of that weight.", "The d shell of Y is wide enough to take in part of the neighbours' states, so its weight in the filled states can be too high.", "These states are calculated without spin–orbit coupling, which would split Bi 6p and Te 5p, and could mix or swap the make-up of the band edges.", "The remaining notes are on the crystal's structure and ground state.", "The ground state's two gaps alone don't show whether spin–orbit coupling has inverted the bands.", "Without spin–orbit coupling, the gap in r²SCAN+rVV10 of a compound of Pb, Bi or Po can be far wider than the real one, as it is in PbTe and Bi₂Te₃.", "With spin–orbit coupling a gap in r²SCAN+rVV10 is usually too narrow, unless the bands are inverted, so it needn't be nearer the real one than the gap without."], "caution": "The crystal's structure or ground state is in some doubt; see the notes after the results.", "structure": {"cell": {"a": 7.573, "b": 4.362, "c": 11.111, "beta": 101.67}, "sites": [["Y", "2e", 0.2341, 0.25, 0.4897], ["Bi", "2e", 0.3564, 0.25, 0.8558], ["Te", "2e", 0.5407, 0.25, 0.3454], ["Te", "2e", 0.7558, 0.25, 0.9869], ["Te", "2e", 0.9704, 0.25, 0.6698]], "relaxed_in": "r²SCAN+rVV10", "starting_structure": "a calculated one from the Alexandria database"}, "values": {"filled_shells": {"Y 4d": {"electrons_per_atom": 1.8, "centre_eV": null, "lower_mark_eV": null, "upper_mark_eV": -0.9}, "Bi 6s": {"electrons_per_atom": 2.0, "centre_eV": -10.57, "lower_mark_eV": -12.7, "upper_mark_eV": -4.2}, "Bi 6p": {"electrons_per_atom": 2.5, "centre_eV": null, "lower_mark_eV": null, "upper_mark_eV": -1.6}, "Te 5s": {"electrons_per_atom": 1.8, "centre_eV": -10.3, "lower_mark_eV": -11.5, "upper_mark_eV": -8.1}, "Te 5p": {"electrons_per_atom": 4.5, "centre_eV": -1.82, "lower_mark_eV": -3.6, "upper_mark_eV": -0.6}}, "shares_within_0.3_eV_of_the_valence_band_top_percent": {"Te 5p": 88, "Y 4d": 4, "Bi 6s": 4, "Bi 6p": 2, "Te 5s": 1, "the rest": 2}, "shares_within_0.3_eV_of_the_conduction_band_bottom_percent": {"Y 4d": 47, "Bi 6p": 28, "Te 5p": 18, "Te 5s": 2, "the rest": 4}, "shares_of_the_highest_filled_state_percent": {"Te 5p": 89, "Bi 6s": 8, "Y 4d": 1, "the rest": 2}, "shares_of_the_lowest_empty_state_percent": {"Y 4d": 50, "Bi 6p": 27, "Te 5p": 18, "Te 5s": 2, "the rest": 3}}, "ground_state": {"method": "r²SCAN+rVV10", "program": "our DFT code", "energy_above_hull_meV_per_atom": 32, "magnetic_order": "none"}, "notes_on_the_results": {"notes": ["Part of Y 4d lies far down, among the s bands, which pull its lower mark down to −8.9 eV, and can pull its centre too, which comes out at −2.44 eV, so neither is given as a value.", "Part of Bi 6p lies far down, among the s bands, which pull its lower mark down to −8.7 eV, and can pull its centre too, which comes out at −3.45 eV, so neither is given as a value.", "The remaining notes are on the crystal's structure and ground state.", "Another structure of this formula, one from the Materials Project in space group R3m, lies 6 meV per atom below the crystal."]}, "run_times": {"this_property": ["Our DFT code, r²SCAN+rVV10 single point with density of states (10 atoms, 72 k-points, 520-point k-mesh for the density of states): 29 s on 16 vCPUs (AMD EPYC)."]}}